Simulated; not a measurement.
{"film": "amorphous Ga₂O₃", "defect": "an oxygen vacancy", "method": "Plane-wave PAW DFT in VASP 6.6.1, with the potentials In_d, Ga_d_GW, Zn, O and H, at 450 eV, in a periodic amorphous cell of about 72 metal atoms, made self-consistent at the one k-point (¼, ¼, ¼). Each run begins with a rough one in PBEsol, which in a charged cell gives a BRMIX warning, as it starts from neutral atoms. Every run is a single point at a structure that r²SCAN relaxed in our DFT code, in a cell that a learned potential had quenched. A defect's structure is a minimum from a search about one site. It needn't be the lowest there, nor its charge the stable one. The cell has one defect for about 100 O, and a uniform background cancels any charge. Its O are matched to the perfect film's by the least movement, which also names any vacant site, and a distance from the defect is from the nearest of that site and its H. The O K edge is the absorption of X-rays by one O's 1s electron, in the dipole approximation, as the mean of three polarisations. The cell is made self-consistent, without spin, with a whole 1s electron or half of one taken from that O and from the cell, in the meta-GGA r²SCAN or LAK. With that density held, the empty levels are found at four special k-points. A line's energy is its level, plus the cost in total energy of the whole hole in the same functional, plus one constant for each method, which puts crystalline ZnO's highest peak at 537.6 eV, the median of seven published spectra, which span 1.1 eV. Lines are Gaussians, 1 eV wide at half height, and there are no vibrations or excitations of a second electron. Everything is for 528 to 548 eV. The edge is where the cross-section first reaches 0.25 Mb, the mean energy is weighted by it, and a peak is a maximum that stands out by 3% of the highest. An initial-state shift is the depth of r²SCAN's 1s level with no hole, less the mean in the perfect cell. For that, the levels of the half of the atoms that lie furthest from the defect are aligned with the perfect cell's. The O is the hydroxyl's, or at a vacancy the one within 4 Å whose level the vacancy changes most, up or down. It's compared with the O at the same site of the perfect film. A film's spectrum would be the mean over all its O. The initial-state shifts aren't corrected for the charged defect's periodic images or background. In, Ga and Zn count as bonded to O within 2.65, 2.35 and 2.5 Å, and to H within 2.45, 2.2 and 2.25, and H to O within 1.3.", "film's_making": "The film is modelled by 8 cubic, periodic and stoichiometric cells of 180 atoms, with no surface and no hydrogen of their own. A learned potential cooled each from a melt, at 10 K/ps from 1,900 to 700 K, at no pressure. r²SCAN relaxed the cells to zero pressure, though a cube keeps a shear stress of about 1 GPa, and aged them: it put a vacancy (neutral, and +2) or a proton at each O, or a hydride beside each metal atom, relaxed, undid that and relaxed again, and kept any form that was over 0.04 eV lower with no O–O or metal–metal bond. A wider search can still find lower ones. A sputtered or ALD film isn't made so, and its structure may differ.", "known_errors": "At three sites in r²SCAN with a whole hole, a 3×3×3 mesh in place of the four k-points changed the cross-section by 1% on average, and moved the edge and peaks by at most 0.1 eV, though a faint peak can come or go. No larger cell was tried, and no second code has repeated a spectrum.", "lab_check": "Six measured peaks of crystalline β-Ga₂O₃, In₂O₃ and Mg(OH)₂ were compared with our nearest ones. On the scale that we had fixed beforehand, from the highest peaks of ZnO and MgO, r²SCAN's with a whole hole were 1.0 eV off on average, or 30% of the peaks' spacing, which misses our bar of 15%. That matched different peaks of MgO, so after seeing the spectra we set the scale here on ZnO alone. On it the miss is 0.5 eV (15%) with a whole hole in either functional, which is no fresh test. Half a hole does as well on the oxides, but gives no separate first peak in the hydroxide. The heights weren't checked, and we found no measured spectrum of a film like these or of a defect.", "series": "O K edges: oxygen vacancies in amorphous Ga₂O₃", "cell": {"name": "cell 6, site 102", "atoms_with_no_defect": "Ga72 O108", "side_Å": 12.91, "film's_density_g/cm³": 5.26}, "charge": "+2", "metals_about_the_vacant_site_in_the_perfect_film": "Ga3", "atoms_within_4_Å_of_the_defect_or_described_below,_by_their_numbers_in_this_cell,_xyz_in_Å": "the vacant site: 0.00 0.00 0.00; O 173: 1.44 0.59 0.47; Ga 18: -0.50 -0.14 1.79; Ga 19: 1.48 -1.26 -0.10; O 154: -1.60 0.94 0.66; Ga 62: 0.61 1.86 -0.55; O 92: -0.50 1.31 -1.96; O 116: 0.87 -1.50 1.92; O 74: -1.68 -1.69 1.14; O 169: 1.78 -0.78 -1.92; O 88: 0.52 -2.83 -0.21; O 146: 0.38 1.16 2.82; O 165: -0.86 -1.63 -2.49; Ga 58: -3.03 -0.55 0.54; Ga 13: -2.31 1.37 -1.65; O 152: -0.08 3.19 0.53; Ga 5: 2.20 1.29 2.29; O 113: -3.16 -0.24 -1.30; Ga 55: 0.54 -0.70 -3.35; Ga 15: -1.91 2.91 0.87; Ga 70: -0.18 -3.19 1.67; O 174: 1.64 2.70 -1.88; O 109: 3.15 -1.91 0.52; O 114: -1.71 -0.12 3.32; Ga 35: -0.09 -3.28 -1.85", "O": "atom 173", "is": "the most changed O within 4 Å", "neighbours_(and_how_many_O_each_metal_has)": "Ga at 1.83 Å (4 O), Ga at 1.94 Å (5 O), Ga at 2.09 Å (5 O)", "from_the_defect_Å": 1.63, "in_the_perfect_film": "Ga at 1.87 Å (4 O), Ga at 1.93 Å (4 O), Ga at 1.94 Å (5 O)", "moved_from_there_Å": 1.06, "initial-state_shift_in_r²SCAN_eV": 0.65, "of_which_the_change_from_the_perfect_film_eV": 0.76, "absorption_in_the_perfect_film": {"cross-section_in_Mb_at_every_0.5_eV_from_528_eV": {"r²SCAN, whole hole": "0.00 0.00 0.00 0.00 0.00 0.00 0.00 0.00 0.02 0.09 0.24 0.52 0.95 1.34 1.32 0.96 0.69 0.61 0.68 0.91 1.07 1.07 1.06 0.94 0.75 0.62 0.53 0.48 0.42 0.40 0.39 0.36 0.32 0.27 0.25 0.28 0.30 0.31 0.31 0.31 0.30", "r²SCAN, half a hole": "0.00 0.00 0.00 0.00 0.00 0.00 0.00 0.02 0.05 0.10 0.19 0.35 0.61 1.00 1.21 1.06 0.84 0.66 0.69 0.95 1.15 1.21 1.31 1.34 1.18 0.93 0.78 0.65 0.56 0.56 0.55 0.49 0.40 0.34 0.34 0.36 0.35 0.35 0.35 0.34 0.34", "LAK, whole hole": "0.00 0.00 0.00 0.00 0.00 0.00 0.00 0.01 0.03 0.09 0.23 0.50 0.94 1.32 1.28 0.92 0.67 0.60 0.67 0.90 1.03 0.99 1.00 0.91 0.73 0.61 0.52 0.47 0.41 0.39 0.39 0.37 0.32 0.27 0.24 0.26 0.30 0.31 0.31 0.30 0.29"}, "peaks_in_eV_(and_Mb)": {"r²SCAN, whole hole": "534.7 (1.39), 538.1 (1.08)", "r²SCAN, half a hole": "535.0 (1.21), 539.4 (1.35)", "LAK, whole hole": "534.7 (1.37), 538.0 (1.03)"}, "edge_eV": {"r²SCAN, whole hole": 533.03, "r²SCAN, half a hole": 533.22, "LAK, whole hole": 533.05}, "mean_energy_eV": {"r²SCAN, whole hole": 538.75, "r²SCAN, half a hole": 539.29, "LAK, whole hole": 538.75}}, "absorption_with_the_defect": {"cross-section_in_Mb_at_every_0.5_eV_from_528_eV": {"r²SCAN, whole hole": "0.00 0.00 0.00 0.00 0.00 0.00 0.00 0.01 0.04 0.11 0.26 0.68 1.28 1.61 1.52 1.13 0.77 0.69 0.75 0.74 0.68 0.66 0.62 0.56 0.53 0.48 0.45 0.45 0.45 0.42 0.38 0.38 0.41 0.40 0.37 0.35 0.34 0.35 0.35 0.34 0.32", "r²SCAN, half a hole": "0.00 0.00 0.00 0.00 0.00 0.00 0.00 0.01 0.04 0.11 0.25 0.47 0.88 1.39 1.56 1.30 1.03 1.00 1.00 0.95 0.92 0.84 0.76 0.75 0.71 0.64 0.62 0.62 0.55 0.47 0.45 0.51 0.53 0.48 0.45 0.43 0.42 0.40 0.39 0.37 0.34", "LAK, whole hole": "0.00 0.00 0.00 0.00 0.00 0.00 0.00 0.01 0.05 0.12 0.29 0.73 1.29 1.56 1.46 1.09 0.75 0.68 0.73 0.72 0.66 0.62 0.56 0.51 0.49 0.46 0.42 0.44 0.44 0.40 0.37 0.38 0.41 0.40 0.36 0.34 0.34 0.34 0.34 0.34 0.32"}, "peaks_in_eV_(and_Mb)": {"r²SCAN, whole hole": "534.6 (1.63), 537.2 (0.76)", "r²SCAN, half a hole": "534.9 (1.56), 543.8 (0.53)", "LAK, whole hole": "534.6 (1.57), 537.1 (0.73), 544.1 (0.41)"}, "edge_eV": {"r²SCAN, whole hole": 532.97, "r²SCAN, half a hole": 533.01, "LAK, whole hole": 532.92}, "mean_energy_eV": {"r²SCAN, whole hole": 538.62, "r²SCAN, half a hole": 539.0, "LAK, whole hole": 538.59}}, "change_from_the_perfect_film_eV": {"edge": {"r²SCAN, whole hole": -0.06, "r²SCAN, half a hole": -0.21, "LAK, whole hole": -0.13}, "mean energy": {"r²SCAN, whole hole": -0.13, "r²SCAN, half a hole": -0.28, "LAK, whole hole": -0.16}}, "run_times": ["r²SCAN ground state, with core levels and field gradients, in VASP, 2 runs (179 to 180 atoms): 609 to 647 s each on 16 vCPUs (AMD EPYC, Intel Xeon).", "r²SCAN single point with a core hole, and its absorption at that density, in VASP, 2 runs (179 to 180 atoms): 1,688 to 1,836 s each on 16 vCPUs (AMD EPYC).", "r²SCAN single point with half a core hole, and its absorption at that density, in VASP, 2 runs (179 to 180 atoms): 1,487 to 2,174 s each on 16 vCPUs (AMD EPYC, Intel Xeon).", "LAK single point with a core hole, and its absorption at that density, in VASP, 2 runs (179 to 180 atoms): 2,147 to 2,905 s each on 16 vCPUs (AMD EPYC, Intel Xeon).", "LAK ground state, with core levels and field gradients, in VASP, 2 runs (179 to 180 atoms): 567 to 746 s each on 16 vCPUs (AMD EPYC, Intel Xeon)."]}